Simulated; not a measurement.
{"material": "amorphous Ti₄₅Hf₃₁W₁₅Ta₉ oxide", "nominal_atomic_percent": {"Hf": 9.7, "O": 68.7, "Ta": 2.82, "Ti": 14.08, "W": 4.69}, "how_its_cells_were_made": "The learned potential PET-MAD-S 1.6 cooled 6 melts of about 99 atoms (starting temperature 3500 to 4400 K) at 76 to 96 K/ps, with its pressure corrected to DFT's, to 45% of their starting temperature, and then to 300 K in a few ps. VASP, in r²SCAN+rVV10 without spin, then relaxed each glass's atoms and volume at 0 K. Springs kept the hot anions from pairing. So fast a quench leaves more disorder than a real glass has, and the composition may really crystallise or unmix.", "cell": "Number 4 of 6. One cell's values scatter about the glass's.", "atoms_in_the_cell": {"Hf": 10, "O": 70, "Ta": 4, "Ti": 14, "W": 4}, "structure": {"method": "A learned potential's quench, last relaxed in r²SCAN+rVV10 by our DFT code.", "cubic_cell_side_angstrom": 10.803, "positions_angstrom": {"Hf": [[8.33, 2.93, 7.89], [9.27, 9.52, 3.09], [5.25, 7.82, 8.69], [10.2, 6.26, 1.35], [5.74, 8.55, 4.96], [5.44, 3.45, 6.17], [1.99, 8.3, 4.89], [0.01, 2.08, 5.14], [5.18, 4.16, 9.34], [1.61, 8.85, 8.81]], "O": [[6.7, 4.12, 7.64], [9.9, 8.01, 2.06], [3.17, 0.43, 7.17], [0.57, 4.93, 10.71], [7.72, 9.5, 4.47], [8.52, 0.33, 2.06], [5.39, 9.77, 3.05], [6.71, 4.92, 10.61], [6.8, 2.42, 9.65], [3.55, 5.84, 0.77], [7.12, 1.99, 6.42], [5.03, 5.95, 8.65], [0.57, 5.21, 2.57], [5.84, 8.02, 10.68], [0.29, 10.33, 2.45], [0.83, 9.64, 10.57], [8.57, 9.82, 10.28], [2.92, 4.48, 9.42], [1.18, 4.76, 7.43], [0.12, 10.33, 8.34], [4.56, 3.3, 0.28], [9.13, 3.76, 9.59], [9.04, 6.85, 10.5], [0.94, 2.64, 9.11], [7.42, 7.75, 8.85], [10.62, 2.39, 3.02], [1.78, 8.2, 2.97], [6.91, 1.31, 3.84], [1.91, 2.49, 6.38], [0.78, 0.41, 5.81], [1.93, 2.91, 1.42], [10.76, 1.36, 0.35], [1.21, 7.22, 0.63], [0.95, 6.59, 5.55], [8.8, 10.73, 6.64], [6.81, 6.88, 4.75], [7.34, 8.54, 1.74], [6.15, 0.09, 0.52], [10.58, 9.05, 4.71], [0.68, 4.06, 4.85], [8.34, 5.78, 2.3], [9.41, 5.45, 7.53], [1.93, 1.83, 3.92], [4.52, 1.56, 2.31], [9.42, 8.24, 7.01], [9.3, 5.72, 5.03], [4.27, 2.95, 7.85], [3.7, 9.38, 8.92], [9.8, 3.14, 6.55], [2.84, 7.18, 9.23], [1.43, 8.85, 6.8], [5.48, 8.23, 6.83], [3.53, 8.78, 1.03], [9.21, 0.97, 4.43], [8.89, 1.2, 9.08], [3.0, 10.14, 4.73], [6.09, 10.74, 8.61], [9.31, 3.43, 1.21], [2.44, 0.27, 1.46], [4.13, 4.95, 5.95], [7.04, 2.45, 1.6], [3.46, 1.17, 9.93], [0.22, 7.4, 8.89], [3.85, 7.48, 4.86], [5.89, 10.5, 5.8], [5.99, 4.47, 4.36], [3.15, 4.74, 3.45], [8.35, 3.53, 4.02], [5.15, 6.92, 2.76], [4.37, 1.9, 5.24]], "Ta": [[7.76, 5.4, 4.0], [5.26, 8.38, 1.71], [9.22, 7.08, 8.41], [8.64, 2.16, 2.75]], "Ti": [[2.22, 3.34, 8.02], [6.02, 0.71, 2.28], [7.19, 0.52, 9.86], [10.19, 10.79, 9.91], [1.77, 9.13, 1.46], [4.42, 5.67, 4.35], [7.76, 8.18, 0.01], [3.53, 2.02, 0.81], [7.66, 3.55, 0.18], [10.47, 9.71, 6.41], [10.67, 3.22, 10.48], [4.22, 0.28, 8.62], [0.97, 1.12, 2.01], [1.61, 3.9, 3.06]], "W": [[2.83, 1.01, 5.42], [2.28, 5.97, 10.46], [7.5, 0.39, 5.45], [10.79, 5.22, 6.1]]}}, "density": {"method": "The volume that VASP's r²SCAN+rVV10 gave after the learned potential's quench.", "known_error": "It was 4% from the measured density (root mean square) in 45 oxide glasses and dense films.", "g_per_cm3": 6.63}, "thermal_conductivity": {"method": "Calculated by the harmonic theory of Allen and Feldman, in r²SCAN+rVV10 without spin, by our plane-wave PAW DFT code. That relaxed the cell's atoms again at its volume, to 0.003 eV/Å, and found its force constants by perturbation theory, at 500 eV and Γ. They were interpolated to 4×4×4 wavevectors, with the long-ranged forces of the Born charges. A mode's diffusivity sums its couplings to the others by the heat flux, and we gave that sum's delta function a Gaussian's standard deviation of 1.1 meV, which is four spacings of the lower half of the modes. The modes have Bose–Einstein statistics, and the structure is frozen at every temperature. Anharmonicity, the long free paths of sound waves, any electrons' heat and a film's interfaces are left out.", "known_error": "It usually reads low, and it failed its check on films. For about 55 bulk oxide glasses at room temperature, it gave a median 0.8 of the measured value, and 0.65 to 1.1 for eight in ten. About a quarter of those were measured as diffusivities, which we multiplied by our own heat capacities. For 19 oxide and nitride films the median was 0.8 too, but that range was 0.5 to 1.6, and it predicted the changes between one laboratory's films no better than assuming none. In–Zn and In–Ga–Zn oxides read 0.45 to 0.75, and no oxide of Hf or Zr could be checked. Other temperatures are nearly unchecked, and the cold values can be much lower still, as Si₃N₄'s was at 100 K.", "cautions": ["Some of these results are doubtful; see the notes after them."], "at_300_k_w_per_m_k": 0.833, "along_x_y_and_z_at_300_k_w_per_m_k": [0.846, 0.795, 0.857], "by_temperature_w_per_m_k": {"100 K": 0.412, "150 K": 0.567, "200 K": 0.682, "250 K": 0.768, "300 K": 0.833, "400 K": 0.917, "500 K": 0.967, "600 K": 0.998}, "notes_on_the_results": {"cautions": ["In this cell, some interpolated modes away from Γ are imaginary, and are left out."]}}, "dielectric_response": {"method": "Perturbation theory in r²SCAN+rVV10 by our DFT code, on a shifted 2×2×2 mesh, with the ions' part from the harmonic modes at Γ. One soft mode can dominate that part in a cell.", "known_error": "These weren't themselves checked against measurements. In 356 oxide cells both constants were a median 2% above those of a method in VASP, whose static constant erred by about 25% against measured oxides. That one was 1.6 to 1.8 times too high for five of nine films with much La or Zr, and only 0.4 to 0.6 of the four highest measured constants, those of Nb₂O₅, SrTa₂O₆, LaLuO₃ and a bismuth borate.", "electronic_dielectric_constant": 4.82, "static_dielectric_constant": 25.9, "mean_born_charges_e": {"Hf": 5.51, "O": -2.51, "Ta": 5.86, "Ti": 5.04, "W": 6.73}}, "run_times": ["r²SCAN+rVV10 relaxation, perturbation theory with a field and Allen–Feldman sums in our DFT code (102 atoms): 810 s on 16 vCPUs (AMD EPYC)."]}